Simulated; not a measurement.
{"formula": "YTa3N6", "space_group": "P2_1/m", "property": "vacancy", "of": {"defect": "N vacancy", "site": ["N", "2e", 0.4719, 0.25, 0.0956], "charge": 0}, "method": {"name": "r²SCAN supercell, relaxed in a fixed cell", "program": "dft", "known_error": "In 25 pure metals the vacancy's energy was 0.3 eV from the measured one on average and up to 1.1 eV off, and five vacancies other than O's in compounds with a gap were 0.2 to 1.1 eV too low; no alloy or metallic compound was checked, and of magnetic compounds only two oxides, whose O vacancies were 0.3 and 0.9 eV too high."}, "notes": ["It is in a supercell of 80 atoms that repeats every 10.3 Å.", "This functional tends to spread electrons that may really be localised, with a distortion and a deep level, and no starting structure was made to localise a single one.", "Only the neutral defect was calculated, though in a crystal with a gap a charged one may cost less.", "An element's sites are numbered in the order in which the structure lists them.", "The values leave out spin–orbit coupling."], "caution": "Some of these results are doubtful; see the notes after them.", "structure": {"cell": {"a": 8.531, "b": 3.151, "c": 8.862, "beta": 107.64}, "sites": [["Y", "2e", 0.0761, 0.25, 0.1959], ["Ta", "2e", 0.1641, 0.25, 0.5853], ["Ta", "2e", 0.4849, 0.25, 0.3273], ["Ta", "2e", 0.6807, 0.25, 0.0098], ["N", "2e", 0.1389, 0.25, 0.9496], ["N", "2e", 0.3866, 0.25, 0.5332], ["N", "2e", 0.4719, 0.25, 0.0956], ["N", "2e", 0.6928, 0.25, 0.767], ["N", "2e", 0.7542, 0.25, 0.2732], ["N", "2e", 0.9259, 0.25, 0.5918]], "relaxed_in": "r²SCAN", "starting_structure": "a calculated one from the Alexandria database"}, "values": {"formation_energy_with_its_atom_put_in_its_element_eV": 0.24, "the_same_with_no_atom_moved_eV": 1.96, "element_as": "N₂ molecules", "change_of_net_moment_muB": null}, "ground_state": {"method": "r²SCAN", "program": "dft", "energy_above_hull_meV_per_atom": 58, "magnetic_order": "none"}, "notes_on_the_results": {"notes": ["Of the sites that DFT relaxed, the cheapest is N3.", "Relaxing moves the nearest atoms: 4 Ta by 0.16 to 0.29 Å outwards. The distances that shorten by 0.4 Å or more, to under 3.6 Å, are 2 N–N from 4.04 to 3.42 Å.", "It has no moment in this cell, where both spins share an odd number of electrons equally, though a lone vacancy would have at least one unpaired. The crystal's gap in r²SCAN is 0.84 eV, and the vacancy leaves 3.0 electrons in the conduction band or near it. Electrons or holes crowd the band of so small a cell, and an estimate of that, 0.54 eV, has been taken off the energy. Even so, the vacancy's energy can lie 0.5 eV from a lone one's.", "A learned potential (PET-OMat) gave DFT its first guess, and found no other low minimum by pushing the atoms around this vacancy. From the undistorted crystal, DFT reached the same energy. Further sites were relaxed only with that potential, which puts N5, N4, N1 and 2 more higher, though it can misrank them.", "The crystal lies above a mixture that has elemental N, so N's chemical potential in it may be above the element's, which would raise the energy by as much.", "The remaining notes are on the crystal's structure and ground state.", "At its size, the gap in r²SCAN is typically 20 to 40% too narrow, by our tests, and can be under half the real one."]}, "run_times": {"this_property": ["The learned potential PET-OMat, relaxations of a supercell with a vacancy (79 atoms, 6 defect positions): 59 s on 16 vCPUs (AMD EPYC).", "r²SCAN relaxation in a fixed cell, 2 runs (16 k-points): 42 s (79 atoms, 7 steps) and 50 s (80 atoms, 6 steps) on 16 vCPUs (AMD EPYC).", "r²SCAN single point, 3 runs (79 atoms): from 51 s to 57 s (both of those: 16 k-points, spin-polarised) on 16 vCPUs (AMD EPYC), summing to 2.6 min.", "r²SCAN single point, 4 runs: from 12 s (20 atoms, 64 k-points) to 5.0 min (79 atoms, 16 k-points, spin-polarised) on 4 vCPUs, summing to 6.7 min.", "r²SCAN single point (79 atoms, 16 k-points, spin-polarised): 73 s on 16 vCPUs (AMD EPYC).", "r²SCAN relaxation in a fixed cell (79 atoms, 16 k-points, 11 steps): 3.2 min on 4 vCPUs (AMD EPYC).", "Together these used 2.4 vCPU-hours.", "Its runs, timed or not, include those on the perfect crystal, but not any shared ones behind its element's energy."]}}